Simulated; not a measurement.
{"formula": "BaGeB2S6", "space_group": "P1", "property": "electric field gradients and quadrupole couplings", "method": {"name": "r²SCAN", "program": "dft", "known_error": "In our tests on 74 crystals, 83 quadrupole couplings of various elements lay typically 10% from the measured ones, and within 25% four times in five, though small ones can be far off."}, "notes": ["The gradients are for atoms at rest. Vzz is the tensor's principal value of largest size. A coupling is the size of eQVzz/h, for the isotope's tabulated quadrupole moment Q (Stone, IAEA, INDC(NDS)-0833, 2021). A site's number counts its element's sites in the structure's order.", "The remaining notes are on the crystal's structure and ground state.", "The gap in r²SCAN is typically 20 to 30% too narrow, by our tests."], "caution": "Some of these results are doubtful; see the notes after them.", "structure": {"cell": {"a": 5.808, "b": 5.972, "c": 6.098, "alpha": 103.01, "beta": 98.23, "gamma": 100.74}, "sites": [["Ba", "1a", 0, 0, 0], ["Ge", "1a", 0.5357, 0.7843, 0.3986], ["B", "1a", 0.3787, 0.5214, 0.799], ["B", "1a", 0.8047, 0.3826, 0.5618], ["S", "1a", 0.108, 0.2837, 0.5994], ["S", "1a", 0.2628, 0.562, 0.0903], ["S", "1a", 0.4233, 0.8278, 0.7372], ["S", "1a", 0.6011, 0.1292, 0.3068], ["S", "1a", 0.6758, 0.4229, 0.8352], ["S", "1a", 0.8702, 0.6635, 0.451]], "relaxed_in": "r²SCAN", "starting_structure": "a guess, made by putting other elements into another crystal's structure, and relaxing or resizing it with learned potentials"}, "values": {"sites": {"Ba": {"Vzz_1e21_V_per_m2": 3.0, "asymmetry": 0.52, "isotope": "137Ba", "quadrupole_coupling_size_MHz": 17.1, "highest_NQR_line_MHz": 8.92}, "Ge": {"Vzz_1e21_V_per_m2": -2.7, "asymmetry": 0.92, "isotope": "73Ge", "quadrupole_coupling_size_MHz": 12.8, "highest_NQR_line_MHz": 1.98}, "B1": {"Vzz_1e21_V_per_m2": 0.4, "asymmetry": 0.71, "Vzz_axis": "at 76° to its shortest bond (to S)", "isotope": "11B", "quadrupole_coupling_size_MHz": 0.397, "highest_NQR_line_MHz": 0.215}, "B2": {"Vzz_1e21_V_per_m2": -0.44, "asymmetry": 0.47, "Vzz_axis": "at 16° to its shortest bond (to S)", "isotope": "11B", "quadrupole_coupling_size_MHz": 0.43, "highest_NQR_line_MHz": 0.223}, "S1": {"Vzz_1e21_V_per_m2": 12.9, "asymmetry": 0.93, "isotope": "33S", "quadrupole_coupling_size_MHz": 21.7, "highest_NQR_line_MHz": 12.3}, "S2": {"Vzz_1e21_V_per_m2": 15.1, "asymmetry": 0.85, "isotope": "33S", "quadrupole_coupling_size_MHz": 25.3, "highest_NQR_line_MHz": 14.1}, "S3": {"Vzz_1e21_V_per_m2": -15.0, "asymmetry": 0.9, "isotope": "33S", "quadrupole_coupling_size_MHz": 25.1, "highest_NQR_line_MHz": 14.1}, "S4": {"Vzz_1e21_V_per_m2": 14.5, "asymmetry": 0.92, "isotope": "33S", "quadrupole_coupling_size_MHz": 24.3, "highest_NQR_line_MHz": 13.7}, "S5": {"Vzz_1e21_V_per_m2": -13.2, "asymmetry": 0.98, "isotope": "33S", "quadrupole_coupling_size_MHz": 22.1, "highest_NQR_line_MHz": 12.7}, "S6": {"Vzz_1e21_V_per_m2": -14.8, "asymmetry": 0.91, "isotope": "33S", "quadrupole_coupling_size_MHz": 24.8, "highest_NQR_line_MHz": 14.0}}}, "ground_state": {"method": "r²SCAN", "program": "dft", "energy_above_hull_meV_per_atom": 0, "magnetic_order": "none"}, "notes_on_the_results": {"notes": ["By Löwdin's projections, B1's p orbital along the axis of Vzz holds 0.74 electrons, and the two across it 0.79 each on average; B2's p orbital along the axis of Vzz holds 0.80 electrons, and the two across it 0.76 each on average. These counts move charge from anions to cations, so they compare only between sites with like neighbours, and to about 0.03 electron. In our tests an imbalance of under 0.2 electron followed the gradient poorly.", "Where the asymmetry is near 1, Vzz's sign and axis say little."]}, "run_times": {"this_property": ["r²SCAN single point with electric field gradients (10 atoms, 210 k-points): 11 s on 16 vCPUs (AMD EPYC).", "r²SCAN single point (10 atoms, 210 k-points): 12 s on 16 vCPUs (AMD EPYC).", "Together these used 6.1 vCPU-minutes."]}}